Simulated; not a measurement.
{"formula": "SrFeAl3", "space_group": "Pm-3m", "property": "Bader charges", "method": {"name": "r²SCAN, with Bader's analysis of the density", "program": "our DFT code", "known_error": "In our tests on over 100 crystals, our DFT code's and VASP's mean charges of an element differed by 0.01 e in the median, and by about 0.3 e at most, in perchlorates, where our DFT code's match a calculation with all the electrons."}, "notes": ["A Bader charge is not an oxidation state: in a salt it's usually smaller, and in an alloy it also counts how the atoms share the space.", "Our own script averages the atoms' charges, and gives any maximum of the density on a bond between two like atoms of a non-metal or metalloid to those atoms.", "Electrons between the atoms, as in an electride, count as an atom's unless the density has a maximum there.", "The remaining notes are on the crystal's structure and ground state.", "r²SCAN puts the magnetic metals Cr, Fe and Co too low in energy beside many of their compounds, so one that has been made can seem unstable, most of all where that element is among its competing phases.", "r²SCAN can give a metal moments that are too large, or that the real one lacks, and can choose the wrong order."], "values": {"mean_charges_e": {"Sr": 1.22, "Fe": -4.25, "Al": 1.01}, "mean_basin_volumes_Å3": {"Sr": 18.9, "Fe": 35.8, "Al": 14.7}}, "structure": {"cell": {"a": 4.622}, "sites": [["Sr", "1a", 0, 0, 0], ["Fe", "1b", 0.5, 0.5, 0.5], ["Al", "3c", 0, 0.5, 0.5]], "relaxed_in": "r²SCAN", "starting_structure": "a calculated one from the Alexandria database"}, "ground_state": {"method": "r²SCAN", "program": "our DFT code", "energy_above_hull_meV_per_atom": 96, "magnetic_order": "ferromagnetic"}, "run_times": {"this_property": ["Our DFT code, r²SCAN single point with Bader charges (5 atoms, 864 k-points, spin-polarised): 19 s on 4 vCPUs (AMD EPYC)."]}}